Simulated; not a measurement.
{"formula": "ZrZn7", "space_group": "P4/mmm", "property": "relaxed structure and formation energy", "method": {"name": "r²SCAN", "program": "dft", "known_error": "On alloys and other crystals with few anions or none in our tests, it missed measured formation enthalpies by 0.05 eV per atom and volumes by 1.5% on average. Its competing phases and elements may have used any of our builds. Put on one zero, their energies agreed within 0.13 meV per atom in nine of ten, but about one magnetic run in fifty ended in another state."}, "notes": ["A learned potential took the relaxation's first steps, and DFT finished it. No distortion of lower symmetry was looked for, except any that an order of spins or orbitals brings, so the crystal may be unstable against one.", "The hull is built from a list of measured and predicted phases of these elements, in the same method. Most of those were relaxed by a learned potential and then loosely by DFT, which in a few left the potential's cell as it was.", "In our tests the cohesive energies of 22 transition metals missed by 0.4 eV per atom on average, and a compound carries its elements' errors in proportion.", "The states at the Fermi level are averaged over about 0.1 eV.", "A label such as Zn1 counts that element's sites, in the structure's order.", "The formation energy is relative to ω-Zr (lower in r²SCAN than its usual form) and hcp Zn.", "Our list of phases has no other structure of this formula, so none was compared."], "values": {"formation_energy_eV_per_atom": -0.126, "energy_above_hull_meV_per_atom": 88, "cohesive_energy_eV_per_atom": 2.13, "band_gap_eV": 0.0, "states_at_fermi_level_per_eV_per_atom": 0.28, "unenhanced_sommerfeld_coefficient_mJ_per_K2_per_mol_of_atoms": 0.66, "density_g_per_cm3": 7.5, "volume_Å3_per_atom": 15.19, "magnetic_order": "none", "dimensions_of_bonding": 3, "is_polar": false, "nearest_neighbours_Å": {"Zn–Zn": 2.64, "Zr–Zn": 2.79}, "neighbours": {"Zr": "12 Zn (8 at 2.79 and 4 at 2.97 Å) [cuboctahedron]", "Zn1": "12 Zn (8 at 2.64 and 4 at 2.97 Å) [distorted cuboctahedron]", "Zn2": "8 Zn at 2.79 Å and 4 Zr at 2.97 Å [cuboctahedron]", "Zn3": "12 Zn (8 at 2.64 and 4 at 2.97 Å) [distorted cuboctahedron]", "Zn4": "10 Zn (4 at 2.64, 2 at 2.79 and 4 at 2.97 Å) and 2 Zr at 2.79 Å"}, "lowest_mixture_of_other_formulas": [{"formula": "Zr5Zn39", "space_group": "C2/m", "share_of_atoms": 0.868, "formation_energy_eV_per_atom": -0.203, "structure_is_from": "the Materials Project"}, {"formula": "ZrZn4", "space_group": "Fm-3m", "share_of_atoms": 0.132, "formation_energy_eV_per_atom": -0.284, "structure_is_by_analogy": true}], "energy_above_that_mixture_meV_per_atom": 88}, "structure": {"cell": {"a": 4.2, "c": 6.89}, "sites": [["Zr", "1a", 0, 0, 0], ["Zn", "1b", 0, 0, 0.5], ["Zn", "1c", 0.5, 0.5, 0], ["Zn", "1d", 0.5, 0.5, 0.5], ["Zn", "4i", 0, 0.5, 0.2672]], "relaxed_in": "r²SCAN", "before_relaxation": {"source": "a calculated one from the Alexandria database", "space_group": "P4/mmm", "cell": {"a": 4.238, "c": 7.045}, "sites": [["Zr", "1a", 0, 0, 0], ["Zn", "1b", 0, 0, 0.5], ["Zn", "1c", 0.5, 0.5, 0], ["Zn", "1d", 0.5, 0.5, 0.5], ["Zn", "4i", 0, 0.5, 0.2646]]}}, "notes_on_the_results": {"notes": ["No lower state came from starting with parallel or opposed spins."]}, "run_times": {"relaxation_and_ground_state": ["The learned potential PET-MAD, first guess at the structure, which DFT may not use (8 atoms): 16 s on 4 vCPUs (Intel Xeon).", "r²SCAN single point, 10 runs: from 7 s (8 atoms, 294 k-points, light settings) to 23 s (16 atoms, 144 k-points, spin-polarised, light settings) on 4 vCPUs (Intel Xeon), summing to 2.4 min.", "r²SCAN single point (16 atoms, 144 k-points, spin-polarised, light settings): 9 s on 16 vCPUs (Intel Xeon).", "r²SCAN relaxation (8 atoms, 300 k-points, 5 steps): 19 s on 4 vCPUs (Intel Xeon).", "r²SCAN single point with band energies (8 atoms, 384 k-points, bands at 186 k-points): 18 s on 4 vCPUs (Intel Xeon).", "Together these used 15 vCPU-minutes."]}}